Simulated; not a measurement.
{"formula": "Ge2P2S6", "space_group": "P2_1/c", "property": "lattice thermal conductivity", "of": {"temperature_K": 600}, "method": {"name": "the phonons' Boltzmann equation with three-phonon, four-phonon and isotope scattering, and wave-like tunnelling between branches, on forces from r²SCAN", "program": "The DFT code, phono3py 4.13 and FourPhonon 1.3, with our own scripts for the force constants", "known_error": "In our test of r²SCAN near 300 K on 7 crystals with such strongly damped phonons, it was typically a factor of 1.4 from the measured value, and mostly too low."}, "notes": ["The crystal is taken as perfectly ordered, and any mixing of its elements on one kind of site, as in a solid solution, would usually lower the conductivity, and greatly if their masses differ widely.", "The conductivity is a mean over directions, for the perfect lattice as it is at 0 K, whether or not that survives to this temperature.", "The force constants were fitted to the forces in 70 randomly displaced supercells, with Born charges found by perturbation theory with r²SCAN.", "The strongest bonds set the cubic forces' share, which says little of a loosely held atom.", "The carriers' medians are weighted by the heat that each mode carries, and that of the free path needn't be the product of the other two. These medians follow whichever modes still carry the heat, so more scattering can raise them.", "The carriers' speed along a direction is only its part that way, and the figures that name no direction are of the mean.", "Branches are counted from the lowest at each wavevector.", "The phonons' mesh has 315 wavevectors, and a listed mode's share of the heat is that of all its equivalent wavevectors together. The modes nearest Γ also stand for the longer waves that the mesh misses, so their shares, and those of the lowest frequencies, depend on the mesh. The four-phonon rates are sampled at random, so the lifetime and share of a mode that is scattered mostly that way can be far off.", "Tunnelling between branches is in the conductivity, and is left out of the shares of the heat and of the medians.", "An element's sites are numbered in the order in which the structure lists them.", "Wavevectors q are in the reciprocal axes of the conventional cell.", "The remaining notes are on the crystal's structure and ground state.", "The gap in r²SCAN is typically 20 to 30% too narrow, by our tests."], "caution": "Some of these results are doubtful; see the notes after them.", "structure": {"cell": {"a": 6.346, "b": 7.65, "c": 11.441, "beta": 123.63}, "sites": [["Ge", "4e", 0.2522, 0.1827, 0.2061], ["P", "4e", 0.3734, 0.6021, 0.4231], ["S", "4e", 0.1416, 0.0094, 0.732], ["S", "4e", 0.1818, 0.6905, 0.5076], ["S", "4e", 0.4017, 0.2006, 0.5665]], "relaxed_in": "r²SCAN", "starting_structure": "a guess, made by putting other elements into another crystal's structure, and relaxing or resizing it with learned potentials"}, "values": {"conductivity_W_per_m_K": 0.91, "conductivity_by_axis_W_per_m_K": {"a": 1.4, "b": 0.55, "c": 0.93}, "principal_conductivities_W_per_m_K": [0.55, 0.74, 1.4], "isotopically_pure_conductivity_W_per_m_K": 0.91, "conductivity_in_100_nm_grains_W_per_m_K": 0.78, "conductivity_by_axis_within_one_100_nm_grain_W_per_m_K": {"a": 1.2, "b": 0.47, "c": 0.79}, "frequency_below_which_heat_is_carried_in_100_nm_grains_cm-1": {"50%": 36, "90%": 113}, "percent_of_heat_by_the_lowest_three_branches_in_100_nm_grains": 71, "lattice_thermal_diffusivity_mm2_per_s": 0.53, "isochoric_heat_capacity_MJ_per_m3_K": 1.72, "heat_carriers": {"median_free_path_nm": 16, "median_speed_km_per_s": 2.2, "median_lifetime_ps": 7.4, "percent_of_heat_capacity_that_carries_half_the_heat": 0.43}, "heat_carriers_along_the_best_direction": {"median_speed_km_per_s": 2.0, "median_lifetime_ps": 7.5, "percent_of_heat_capacity_that_carries_half_the_heat": 0.29}, "heat_carriers_along_the_worst_direction": {"median_speed_km_per_s": 1.5, "median_lifetime_ps": 7.4, "percent_of_heat_capacity_that_carries_half_the_heat": 0.21}, "frequency_below_which_heat_is_carried_cm-1": {"50%": 33, "90%": 101}, "percent_of_heat_by_frequency_cm-1": {"0 to 25": 26, "25 to 50": 50, "50 to 75": 10, "75 to 100": 5, "100 to 125": 3, "125 to 150": 1, "150 to 175": 0, "175 to 200": 1, "200 to 225": 0, "over 225": 5}, "percent_of_heat_by_branch": {"1": 22, "2": 23, "3": 32, "4": 2, "5": 3, "6": 1, "7 to 60": 18}, "modes_that_carry_the_most_heat": [{"branch": 3, "at": "q = (1/9, 0, −1/5)", "equivalent_wavevectors": 2, "frequency_cm-1": 33, "speed_km_per_s": 5.0, "lifetime_ps": 14, "percent_of_heat": 5.0}, {"branch": 3, "at": "q = (1/9, 0, 0)", "equivalent_wavevectors": 2, "frequency_cm-1": 32, "speed_km_per_s": 4.6, "lifetime_ps": 13, "percent_of_heat": 4.3}, {"branch": 3, "at": "q = (1/9, 1/7, −1/5)", "equivalent_wavevectors": 4, "frequency_cm-1": 38, "speed_km_per_s": 4.4, "lifetime_ps": 8.4, "percent_of_heat": 4.2}, {"branch": 3, "at": "q = (1/9, 1/7, 0)", "equivalent_wavevectors": 4, "frequency_cm-1": 37, "speed_km_per_s": 4.0, "lifetime_ps": 8.8, "percent_of_heat": 3.7}, {"branch": 3, "at": "q = (0, 1/7, 0)", "equivalent_wavevectors": 2, "frequency_cm-1": 17, "speed_km_per_s": 2.6, "lifetime_ps": 25, "percent_of_heat": 2.5}, {"branch": 3, "at": "q = (0, 0, 1/5)", "equivalent_wavevectors": 2, "frequency_cm-1": 24, "speed_km_per_s": 3.4, "lifetime_ps": 14, "percent_of_heat": 2.4}, {"branch": 2, "at": "q = (0, 0, 1/5)", "equivalent_wavevectors": 2, "frequency_cm-1": 17, "speed_km_per_s": 2.7, "lifetime_ps": 19, "percent_of_heat": 2.1}, {"branch": 2, "at": "q = (1/9, 1/7, 0)", "equivalent_wavevectors": 4, "frequency_cm-1": 26, "speed_km_per_s": 2.5, "lifetime_ps": 12, "percent_of_heat": 2.0}], "heat_capacity_weighted_anharmonic_linewidth_percent_of_frequency": 5.5, "cubic_forces_at_classical_thermal_displacements_percent_of_harmonic": 24, "four_phonon_percent_of_heat_carrying_phonons_scattering": 18, "tunnelling_percent_of_conductivity": 25}, "ground_state": {"method": "r²SCAN", "program": "dft", "energy_above_hull_meV_per_atom": 46, "magnetic_order": "none"}, "notes_on_the_results": {"notes": ["The direction of the lowest principal value lies along b.", "The conductivity would be 18% higher without four-phonon scattering, and unchanged in the relaxation-time approximation.", "Our own correction for the longest sound waves, which phono3py's mesh samples poorly, gives 14% of the conductivity.", "The grains' walls are taken to scatter every phonon. The conductivity in grains includes 0.23 W/(m K) of tunnelling, which was calculated again with the walls' scattering added to the modes' widths. The values by axis within one grain include tunnelling.", "Tunnelling isn't calculated again for the mean values without four-phonon scattering and with one isotope of each element, but is held at 0.23 W/(m K).", "By the fitted force constants, the lowest optical mode at Γ is 59 cm⁻¹, moving the atoms mostly along a, with 54% of its kinetic energy on Ge and 36% on S (19% on S2 and 14% on S3); and the lowest mode of the waves that double the cell, at q = (0, 1/2, 1/2), is 27 cm⁻¹, with 49% of its kinetic energy on S (19% on S2 and 15% on S1), 36% on Ge and 16% on P. Under 40 cm⁻¹ the fit can be off by tens of cm⁻¹, and can hide a weak instability. A mode can be low because its atoms are heavy, so these shares needn't show which atom is held most loosely.", "At 600 K its phonons are strongly damped. Heat then also shifts their frequencies, which is left out, and can change the value by a third or more.", "A separate calculation of its harmonic spectrum, by frozen waves, found no imaginary mode at its own wavevectors.", "The remaining notes are on the crystal's structure and ground state.", "Another structure of this formula, one built by analogy with a form of SnPS₃, in space group Pc, whose strongest bonds, judged by their lengths, form layers, lies 19 meV per atom below the crystal."]}, "run_times": {"this_property": ["Drawing of randomly displaced supercells: 2 s on 4 vCPUs (AMD EPYC).", "r²SCAN single point, 74 runs: from 5 s (80 atoms, 3 k-points) to 56 s (100 atoms, 2×2×2 k-mesh) on 16 vCPUs, summing to 20 min.", "r²SCAN DFPT permittivity and Born charges with their ground state (20 atoms, 36 k-points, further k-points of its own for the field's response): 1.9 min on 16 vCPUs (Intel Xeon).", "phono3py and FourPhonon, phonon Boltzmann transport with three-phonon scattering and randomly sampled four-phonon processes, after a fit of force constants to given forces (20 atoms, 315 three-phonon q-points): 5.9 min on 16 vCPUs (AMD EPYC).", "Together these used 7.3 vCPU-hours."]}}